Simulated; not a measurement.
{"formula": "BaCu4TiO(PO4)4", "space_group": "P42_12", "property": "piezoelectric response", "method": {"name": "r²SCAN, from the Berry phases and stresses of strained cells, the Born charges and the vibrations at Γ, at 0 K, with those charges from Berry phases, and with the electronic permittivity in HSE06, in its magnetic order", "program": "dft", "known_error": "In our tests of r²SCAN on three crystals like wurtzite, d₃₃ was 2 to 20% from the measured one, and a soft crystal's coefficients, or those whose electrons' and atoms' parts largely cancel, can be much further off; none of those tests was on a magnet."}, "notes": ["Perturbation theory here doesn't take r²SCAN with spin, so the electronic permittivity, on which k² and g rest in part, is HSE06's. In our tests HSE06's electronic permittivity was 5% below the measured one in MnO, and 7 to 25% below PBEsol+U's in four oxides.", "The coefficients are the independent ones of one domain, in Voigt's notation, with x along a and y in the plane of a and b. e is for a held strain, and d for a free crystal. Both change sign in the inverted crystal.", "The remaining notes are on the crystal's structure and ground state.", "r²SCAN can choose the wrong magnetic order, or give one to a crystal that really has none."], "caution": "Some of these results are doubtful; see the notes after them.", "structure": {"cell": {"a": 9.604, "c": 7.147}, "sites": [["Ba", "2a", 0, 0, 0], ["Cu", "8g", 0.0133, 0.2684, 0.4033], ["Ti", "2c", 0, 0.5, 0.9801], ["P", "8g", 0.1912, 0.7201, 0.7389], ["O", "2c", 0, 0.5, 0.2175], ["O", "8g", 0.1091, 0.6645, 0.9065], ["O", "8g", 0.123, 0.8379, 0.2698], ["O", "8g", 0.1346, 0.6512, 0.5545], ["O", "8g", 0.1543, 0.182, 0.2463]], "relaxed_in": "r²SCAN", "starting_structure": "a measured one from the Crystallography Open Database"}, "values": {"largest_longitudinal_e_C_per_m2": 0.0, "largest_longitudinal_d_pC_per_N": 0.0, "largest_shear_d_pC_per_N": 0.1, "size_of_hydrostatic_d_pC_per_N": 0.0, "largest_longitudinal_g_mV_m_per_N": 0.0, "largest_thickness_coupling_k2_percent": 0.0, "largest_shear_thickness_coupling_k2_percent": 0.0, "largest_clamped_film_e31f_C_per_m2": 0.0, "largest_harvesting_figure_GPa": 0.0, "e_C_per_m2": {"e14": 0.0}, "d_pC_per_N": {"d14": 0.1}, "elastic_constants_GPa": {"C11": 178, "C12": 21.2, "C13": 52.0, "C33": 114, "C44": 25.1, "C66": 50.5}}, "ground_state": {"method": "r²SCAN", "program": "dft", "energy_above_hull_meV_per_atom": 0, "magnetic_order": "antiferromagnetic"}, "notes_on_the_results": {"notes": ["Its symmetry allows a shear response alone, and no longitudinal one. Of e₁₄, +0.03 comes from the electrons with the atoms held, and −0.03 from the atoms' shifts.", "A plate's most nearly longitudinal thickness vibration has a coupling k² of under 0.1%, however the plate is cut. A shear thickness vibration's k² is under 0.1% in any cut.", "In a film that its substrate holds in the plane, the transverse coefficient e₃₁,f, which is the charge on its faces for a stretch in the plane, is up to 0.00 C/m² in size, with the film's normal along (x, y, z) = (0.37, 0.91, 0.18). The harvesting figure e₃₁,f²/ε is under 0.1 GPa.", "The largest shear coefficient of any cut is 0.1 pC/N in size, with the field along any direction normal to c, and the shear in the plane normal to the field. The crystal isn't polar, so an equal pressure on all sides gives no polarisation.", "No total e here reaches 0.1 C/m², and two programs' values can differ by 0.02 C/m², so e and the figures that follow from it are rough.", "For comparison, the crystal was relaxed again and calculated wholly in PBEsol, with a U of 7 eV on Cu. Its volume there is 0.1% smaller. Its gap on the k-mesh is then 2.09 eV. That gives a largest longitudinal e of 0.00 C/m² and d of 0.0 pC/N. That relaxation, and any run in PBEsol with phonons or Berry phases, count in this record's times, but not in its values.", "The remaining notes are on the crystal's structure and ground state.", "Without a U, the gap in r²SCAN of a compound with moments on an open d shell can be several times too narrow."]}, "run_times": {"this_property": ["r²SCAN finite-difference Γ-point phonons with their ground state (54 atoms, 24 k-points, spin-polarised): 40 min on 16 vCPUs (Intel Xeon).", "r²SCAN single point with Berry-phase polarisation, 50 runs (54 atoms, spin-polarised): from 36 s (36 k-points) to 4.3 min (80 k-points) on 16 vCPUs, summing to 88 min.", "HSE06 single point (54 atoms, 8 k-points, spin-polarised): 75 s on 16 vCPUs (AMD EPYC).", "HSE06 DFPT permittivity and Born charges with their ground state (54 atoms, 8 k-points, further k-points of its own for the field's response, spin-polarised): 27 min on 32 vCPUs (Intel Xeon).", "PBEsol+U single point, 2 runs (54 atoms, 16 k-points, spin-polarised): 52 to 56 s each on 4 vCPUs (AMD EPYC).", "PBEsol+U single point (54 atoms, 72 k-points, spin-polarised): 69 s on 16 vCPUs (AMD EPYC).", "PBEsol+U search for the lowest filling of the orbitals (54 atoms, 4 k-points, spin-polarised, light settings): 75 s on 4 vCPUs (AMD EPYC).", "PBEsol+U relaxation (54 atoms, 16 k-points, spin-polarised, 7 steps): 46 s on 16 vCPUs (AMD EPYC).", "PBEsol+U single point with band energies, 2 runs (54 atoms, 72 k-points, spin-polarised): 76 s (bands at 29 k-points) and 2.0 min (bands at 41 k-points) on 16 vCPUs (AMD EPYC).", "PBEsol+U DFPT Γ-point phonons, permittivity and Born charges with their ground state (54 atoms, 24 k-points, further k-points of its own for the field's response, spin-polarised): 10 min on 16 vCPUs (AMD EPYC).", "PBEsol+U single point with Berry-phase polarisation, 5 runs (54 atoms, 36 k-points, spin-polarised): 24 s to 2.1 min each on 16 vCPUs, summing to 6.5 min.", "Together these used 55 vCPU-hours."]}}